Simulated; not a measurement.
{"formula": "BaMn(AsO4)2", "space_group": "C2/m", "property": "dielectric response", "method": {"name": "r²SCAN+U (U = 1.7 eV on Mn) finite displacements for the vibrations and the Born charges, by forces and Berry phases, and HSE06 perturbation theory for the electronic permittivity, at 0 K, in its magnetic order and averaged over that order's domains", "program": "dft", "known_error": "In our tests of this method on magnetic insulators in which HSE06 gave a value, most of them with a U, the electronic permittivity was typically 5% from the measured one (12 crystals, whose mean errors reached 10%), and the static one typically 7% (15, many measured at room temperature, whose mean errors reached 21%)."}, "notes": ["Perturbation theory here doesn't take r²SCAN with spin, so the electronic permittivity is HSE06's, on the same structure.", "The indices and the reflectance, at normal incidence, hold well below the gap and above the vibrations, and the polarisability is by Clausius and Mossotti's relation. A single permittivity is a mean over directions, and the single index and the reflectance follow from the mean electronic permittivity. The principal indices are listed lowest first, and the birefringence is their spread.", "Tensors have x along a and y in the plane of a and b, and a Born tensor is that of the atom at its site's listed position, with a row for each direction of the field. An element's sites are numbered in the structure's order.", "The listed frequencies are harmonic, at Γ and transverse, with each degenerate set given once. Stability away from Γ wasn't calculated.", "The remaining notes are on the crystal's structure and ground state.", "In our tests on oxides, the gap in r²SCAN with a U missed measured ones by 0.5 eV on average, and was about as often too wide as too narrow.", "r²SCAN+U can choose the wrong magnetic order, or give one to a crystal that really has none."], "values": {"static_permittivity": 11.3, "electronic_permittivity": 3.66, "ionic_permittivity": 7.64, "refractive_index": 1.91, "principal_refractive_indices": [1.848, 1.929, 1.963], "birefringence": 0.115, "reflectance_below_the_gap": 0.098, "electronic_polarisability_Å3_per_formula_unit": 18.8, "static_permittivity_tensor": [[10.0, 0, -0.2], [0, 16.3, 0], [-0.2, 0, 7.56]], "electronic_permittivity_tensor": [[3.7, 0, -0.08], [0, 3.85, 0], [-0.08, 0, 3.44]], "born_charges_e": [{"site": "Ba", "mean": 2.84, "tensor": [[2.5, 0, -0.07], [0, 2.35, 0], [-0.5, 0, 3.68]]}, {"site": "Mn", "mean": 4.28, "tensor": [[4.93, 0, -1.26], [0, 4.78, 0], [0.74, 0, 3.13]]}, {"site": "As", "mean": 4.12, "tensor": [[4.25, 0, 1.1], [0, 4.91, 0], [-0.61, 0, 3.19]]}, {"site": "O1", "mean": -1.86, "tensor": [[-3.44, 0, -1.24], [0, -1.0, 0], [-0.68, 0, -1.15]]}, {"site": "O2", "mean": -1.8, "tensor": [[-1.71, 0, 0.2], [0, -1.54, 0], [0.55, 0, -2.13]]}, {"site": "O3", "mean": -2.01, "tensor": [[-1.41, -0.87, 0.3], [-0.9, -2.97, 0.87], [0.31, 0.65, -1.66]]}], "infrared_active_frequencies_cm-1": [67, 75, 136, 164, 212, 219, 302, 307, 331, 358, 379, 480, 486, 564, 713, 773, 847, 867], "permittivity_that_each_adds": [2.06, 0.58, 0.86, 0.26, 0.33, 0.02, 1.25, 0.23, 0.31, 0.19, 0.01, 0.05, 0.26, 0.17, 0.51, 0.34, 0.19, 0.02], "other_optical_frequencies_cm-1": [121, 144, 161, 193, 275, 315, 372, 388, 416, 443, 539, 761, 814, 870, 913], "highest_polar_longitudinal_frequency_cm-1": 935}, "structure": {"cell": {"a": 8.114, "b": 5.345, "c": 7.764, "beta": 94.96}, "sites": [["Ba", "2a", 0, 0, 0], ["Mn", "2c", 0, 0, 0.5], ["As", "4i", 0.3717, 0, 0.6922], ["O", "4i", 0.2302, 0, 0.521], ["O", "4i", 0.3149, 0, 0.8927], ["O", "8j", 0.0029, 0.244, 0.3214]], "relaxed_in": "r²SCAN+U (U = 1.7 eV on Mn)", "starting_structure": "a calculated one from the Alexandria database"}, "ground_state": {"method": "r²SCAN+U", "program": "dft", "energy_above_hull_meV_per_atom": 3, "magnetic_order": "antiferromagnetic"}, "notes_on_the_results": {"notes": ["Of the 7.64 that the ions add to the mean permittivity, 2.06 comes from the vibration at 67 cm⁻¹ (kinetic energy 67% Ba, 18% O and 11% As), 1.25 from that at 302 cm⁻¹ (75% O and 16% As) and 0.86 from that at 136 cm⁻¹ (68% Ba, 16% As and 14% O). The polar vibrations' mean frequency, weighted by what each adds and taken over inverse squares, is 108 cm⁻¹.", "The lowest optical vibration's kinetic energy is 67% Ba, 18% O and 11% As, and the highest one's 80% O and 20% As.", "The structure's symmetry forbids piezoelectricity.", "For comparison, the crystal was relaxed again and calculated wholly in PBEsol, with a U of 3.9 eV on Mn. Its volume there is 0.8% smaller. Its gap on the k-mesh is then 1.79 eV. That gives a mean electronic permittivity of 4.31 and a static one of 13.6, with the lowest vibration at 54 cm⁻¹. That relaxation, and any run in PBEsol with phonons or Berry phases, count in this record's times, but not in its values."]}, "run_times": {"this_property": ["r²SCAN+U finite-difference Γ-point phonons with their ground state (24 atoms, 54 k-points, spin-polarised): 26 min on 16 vCPUs (Intel Xeon).", "r²SCAN+U single point with Berry-phase polarisation, 37 runs (24 atoms, 96 k-points, spin-polarised): 28 to 53 s each on 16 vCPUs, summing to 26 min.", "HSE06 single point (24 atoms, 16 k-points, spin-polarised): 1.9 min on 16 vCPUs (AMD EPYC).", "HSE06 DFPT permittivity and Born charges with their ground state (24 atoms, 16 k-points, further k-points of its own for the field's response, spin-polarised): 9.2 min on 32 vCPUs (AMD EPYC).", "PBEsol+U single point (24 atoms, 45 k-points, spin-polarised): 28 s on 4 vCPUs (Intel Xeon 6975P-C).", "PBEsol+U single point (24 atoms, 128 k-points, spin-polarised): 18 s on 16 vCPUs (AMD EPYC).", "PBEsol+U relaxation (24 atoms, 45 k-points, spin-polarised, 6 steps): 49 s on 4 vCPUs (Intel Xeon 6975P-C).", "PBEsol+U single point with band energies, 2 runs (24 atoms, 128 k-points, spin-polarised): 40 s (bands at 97 k-points) and 41 s (bands at 147 k-points) on 16 vCPUs.", "PBEsol+U single point with band energies (24 atoms, 128 k-points, bands at 30 k-points, spin-polarised): 1.9 min on 4 vCPUs (Intel Xeon Platinum 8259CL).", "PBEsol+U DFPT Γ-point phonons, permittivity and Born charges with their ground state (24 atoms, 54 k-points, further k-points of its own for the field's response, spin-polarised): 3.2 min on 16 vCPUs (AMD EPYC).", "Together these used 21 vCPU-hours."]}}